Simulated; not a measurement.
{"formula": "BaAuScTe3", "space_group": "Pnma", "property": "electric field gradients and quadrupole couplings", "method": {"name": "r²SCAN+rVV10", "program": "dft", "known_error": "These runs use's own PAW data, which differ from the ground state's."}, "notes": ["The gradients are for atoms at rest. Vzz is the tensor's principal value of largest size. A coupling is the size of eQVzz/h, for the isotope's tabulated quadrupole moment Q (Stone, IAEA, INDC(NDS)-0833, 2021). A site's number counts its element's sites in the structure's order.", "Spin–orbit coupling is left out, which can move the gradients at and beside Au and Te. In our tests it moved some heavy elements' by next to nothing, and Bi's in Bi₂Se₃ by over half.", "The remaining notes are on the crystal's structure and ground state.", "Without spin–orbit coupling, a narrow gap in r²SCAN+rVV10 of a compound of Sb, Te, Hg or Tl can be too wide as well as too narrow.", "With spin–orbit coupling a gap in r²SCAN+rVV10 is usually too narrow, so it needn't be nearer the real one than the gap without."], "caution": "Some of these results are doubtful; see the notes after them.", "values": {"sites": {"Ba": {"Vzz_1e21_V_per_m2": 3.89, "asymmetry": 0.04, "isotope": "137Ba", "quadrupole_coupling_size_MHz": 22.2, "highest_NQR_line_MHz": 11.1}, "Au": {"Vzz_1e21_V_per_m2": 2.76, "asymmetry": 0.71, "Vzz_axis": "towards a neighbouring Te", "isotope": "197Au", "quadrupole_coupling_size_MHz": 36.5, "highest_NQR_line_MHz": 19.7}, "Sc": {"Vzz_1e21_V_per_m2": -1.61, "asymmetry": 0.29, "isotope": "45Sc", "quadrupole_coupling_size_MHz": 8.58, "highest_NQR_line_MHz": 1.82}, "Te1": {"Vzz_1e21_V_per_m2": -4.39, "asymmetry": 0.75}, "Te2": {"Vzz_1e21_V_per_m2": 23.2, "asymmetry": 0.33}, "Te3": {"Vzz_1e21_V_per_m2": 28.7, "asymmetry": 0.8}}}, "structure": {"cell": {"a": 14.691, "b": 4.366, "c": 11.362}, "sites": [["Ba", "4c", 0.2224, 0.25, 0.0491], ["Au", "4c", 0.4909, 0.25, 0.5869], ["Sc", "4c", 0.0154, 0.25, 0.3328], ["Te", "4c", 0.0972, 0.25, 0.5677], ["Te", "4c", 0.3581, 0.25, 0.7635], ["Te", "4c", 0.3911, 0.25, 0.3634]], "relaxed_in": "r²SCAN+rVV10", "starting_structure": "a calculated one from the Open Quantum Materials Database"}, "ground_state": {"method": "r²SCAN+rVV10", "program": "dft", "energy_above_hull_meV_per_atom": 13, "magnetic_order": "none"}, "notes_on_the_results": {"notes": ["By Löwdin's projections in the DFT code, Au's d orbitals hold 9.77 electrons, and dxy + dx²−y² − (dxz + dyz)/2 − dz² is 0.00, with z along the axis of Vzz. These counts move charge from anions to cations, so they compare only between sites with like neighbours, and to about 0.03 electron. A positive imbalance makes Vzz more positive, but uneven p orbitals, which aren't counted, often outweigh it.", "The gradient at Au is less sure than the known error says. Those of linear gold(I) were 11 to 38% too small, and those of square-planar gold(III) up to 1.9 mm/s off, most of all where the measured one is near zero.", "Where the asymmetry is near 1, Vzz's sign and axis say little.", "The remaining notes are on the crystal's structure and ground state.", "The ground state's band edges weren't searched for again with spin–orbit coupling, so its gap with that may be too wide."]}, "run_times": {"this_property": ["r²SCAN+rVV10 single point with electric field gradients (24 atoms, 60 k-points): 1.7 min on 4 vCPUs (Intel Xeon).", "r²SCAN+rVV10 single point (24 atoms, 60 k-points): 45 s on 16 vCPUs (Intel Xeon).", "Together these used 19 vCPU-minutes."]}}